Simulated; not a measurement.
{"formula": "LiPdF5", "space_group": "C2/c", "property": "refractive index and optical absorption", "method": {"name": "r²SCAN by independent particles, moved to HSE06's gap, without excitons, local fields, phonons or spin–orbit coupling", "program": "dft", "known_error": "In our tests on 54 crystals with direct gaps over 1.2 eV, it missed the refractive index measured below the gap by 3% on average, while Abbe numbers were about a quarter too high, and absorption near the edge was often only half the measured."}, "notes": ["The onsets share the error of HSE06's gap. We have no test on such crystals, and in our tests on nine compounds of Pd, Pt or Ir without moments, none an oxide, fluoride or chloride, HSE06 missed the measured gap by 0.3 eV on average, either way.", "Coordinates of k are in the reciprocal axes of the conventional cell."], "caution": "Some of these results are doubtful; see the notes after them.", "structure": {"cell": {"a": 7.682, "b": 7.54, "c": 7.304, "beta": 118.51}, "sites": [["Li", "4e", 0, 0.3977, 0.25], ["Pd", "4a", 0, 0, 0], ["F", "4e", 0, 0.9086, 0.25], ["F", "8f", 0.0508, 0.2404, 0.4631], ["F", "8f", 0.2227, 0.4561, 0.8452]], "relaxed_in": "r²SCAN", "starting_structure": "a calculated one from the Alexandria database"}, "values": {"refractive_index_at_long_wavelengths": 1.75, "electronic_permittivity": 3.08, "refractive_index_at_589_nm": 1.83, "refractive_index_at_589_nm_by_polarisation": {"perpendicular to the bc plane": 1.78, "along b": 1.78, "along c": 1.93}, "birefringence_at_long_wavelengths": 0.079, "birefringence_at_589_nm": 0.151, "abbe_number": null, "onset_of_direct_absorption_at_1_per_μm_eV": 2.69, "onset_above_band_gap_eV": 0.27, "onset_of_direct_absorption_at_10_per_μm_eV": 3.27, "direct_absorption_at_589_nm_per_μm": 0, "efficiency_of_an_ideal_solar_cell_0.5_μm_thick_by_direct_absorption_percent": 7.3}, "ground_state": {"method": "r²SCAN", "program": "dft", "energy_above_hull_meV_per_atom": 47, "magnetic_order": "none"}, "notes_on_the_results": {"notes": ["Every transition is moved up by 1.65 eV, which makes the least direct gap 2.42 eV, as in HSE06. That is also its band gap.", "The transition across r²SCAN's least direct gap, at the zone-boundary point k = (0, 1, 0), is forbidden or nearly so: its Kane energy 2|p|²/m is under 0.01 eV. No transition at that point up to 3.0 eV higher has a mean Kane energy of 1 eV.", "Some polarisation reaches 1 per μm at 2.61 eV, and at 3.23 eV all of them do, a spread of 0.62 eV. The first polarisation lies along b and the last perpendicular to the bc plane, 90° apart. In between, the strongest absorption falls back to 1.1 per μm, at 2.74 eV.", "Up to 9 eV, the mean ε₂, smoothed by 0.1 eV, has 5 peaks, of which the lowest in energy and the most prominent are 1.7 at 3.4 eV, 2.8 at 5.5 eV, 3.9 at 6.2 eV and 8.1 at 7.5 eV.", "The mean index rises by 0.0934 from 656 to 486 nm, for an Abbe number of 8.9, which doesn't count, since the crystal absorbs at or near those wavelengths.", "Sunlight (AM1.5G) offers 7.2 mA/cm² above the band gap of 2.42 eV, of which a film 500 nm thick on a mirror, with no reflection at its front, absorbs 3.8. With only the radiative loss of a perfect absorber with that gap, a film's efficiency would be 7.3%. That is as uncertain as the absorption near the edge.", "The shift exceeds the gap that it corrects, so the strength of the absorption near the edge is uncertain.", "The remaining notes are on the crystal's structure and ground state.", "In our tests on compounds of Rh, Ir, Pd, Pt or Au with oxygen or a halogen, so narrow a gap in r²SCAN was typically 45 to 65% narrower than HSE06's, which may itself be too wide."]}, "run_times": {"this_property": ["HSE06 single point with band energies (14 atoms, 75 k-points, bands at 5 k-points): 24 s on 16 vCPUs (Intel Xeon).", "r²SCAN single point with independent-particle optics (14 atoms, 180 k-points, 107 bands, k·p interpolation between the k-points): 50 s on 4 vCPUs (Intel Xeon).", "r²SCAN single point with independent-particle optics (14 atoms, 180 k-points, 1 k-point for the optics, 29 empty bands): 35 s on 4 vCPUs (Intel Xeon).", "Together these used 12 vCPU-minutes."]}}